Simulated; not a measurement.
{"formula": "Ba2MgZn5", "space_group": "P1", "property": "relaxed structure and formation energy", "method": {"name": "r²SCAN", "program": "dft", "known_error": "On alloys and other crystals with few anions or none in our tests, it missed measured formation enthalpies by 0.05 eV per atom and volumes by 1.5% on average. Its competing phases and elements may have used any of our builds. Put on one zero, their energies agreed within 0.13 meV per atom in nine of ten, but about one magnetic run in fifty ended in another state."}, "notes": ["A learned potential took the relaxation's first steps, and DFT finished it. No distortion of lower symmetry was looked for, except any that an order of spins or orbitals brings, so the crystal may be unstable against one.", "The hull is built from a list of measured and predicted phases of these elements, in the same method. Most of those were relaxed by a learned potential and then loosely by DFT, which in a few left the potential's cell as it was.", "The states at the Fermi level are averaged over about 0.1 eV.", "A label such as Ba1 counts that element's sites, in the structure's order.", "The formation energy is relative to bcc Ba, hcp Mg and hcp Zn.", "Our list of phases has no other structure of this formula, so none was compared."], "structure": {"cell": {"a": 5.846, "b": 6.516, "c": 6.6, "alpha": 102.62, "beta": 108.81, "gamma": 113.27}, "sites": [["Ba", "1a", 0, 0, 0], ["Ba", "1a", 0.2017, 0.5298, 0.7452], ["Mg", "1a", 0.4506, 0.1243, 0.6425], ["Zn", "1a", 0.3246, 0.6867, 0.31], ["Zn", "1a", 0.5798, 0.462, 0.4359], ["Zn", "1a", 0.6257, 0.0838, 0.2781], ["Zn", "1a", 0.787, 0.4376, 0.13], ["Zn", "1a", 0.8587, 0.852, 0.4169]], "relaxed_in": "r²SCAN", "before_relaxation": {"source": "a calculated one from the Alexandria database", "space_group": "P1", "cell": {"a": 6.051, "b": 6.483, "c": 6.615, "alpha": 102.29, "beta": 109.78, "gamma": 112.17}, "sites": [["Ba", "1a", 0, 0, 0], ["Ba", "1a", 0.2028, 0.5239, 0.7287], ["Mg", "1a", 0.4626, 0.122, 0.6405], ["Zn", "1a", 0.3208, 0.6842, 0.2968], ["Zn", "1a", 0.5845, 0.4662, 0.4359], ["Zn", "1a", 0.6188, 0.0754, 0.2614], ["Zn", "1a", 0.7888, 0.4424, 0.1232], ["Zn", "1a", 0.877, 0.8588, 0.4232]]}}, "values": {"formation_energy_eV_per_atom": -0.166, "energy_above_hull_meV_per_atom": 54, "cohesive_energy_eV_per_atom": 1.81, "band_gap_eV": 0.0, "states_at_fermi_level_per_eV_per_atom": 0.48, "unenhanced_sommerfeld_coefficient_mJ_per_K2_per_mol_of_atoms": 1.13, "density_g_per_cm3": 5.18, "volume_Å3_per_atom": 25.07, "magnetic_order": "none", "dimensions_of_bonding": 3, "is_polar": true, "nearest_neighbours_Å": {"Zn–Zn": 2.48, "Mg–Zn": 2.82, "Ba–Zn": 3.27}, "neighbours": {"Ba1": "11 Zn at 3.27 to 4.01 Å, 3 Mg (1 at 3.81, 1 at 3.90 and 1 at 4.04 Å) and 3 Ba (1 at 3.92, 1 at 3.94 and 1 at 4.09 Å)", "Ba2": "11 Zn at 3.31 to 4.02 Å, 3 Mg (1 at 3.53, 1 at 3.85 and 1 at 3.86 Å) and 3 Ba (1 at 3.92, 1 at 3.94 and 1 at 4.09 Å)", "Mg": "5 Zn at 2.82 to 2.90 Å and 6 Ba at 3.53 to 4.04 Å [1 more Zn at 3.94 Å]", "Zn1, Zn2 and Zn3": "4 Zn at 2.48 to 2.68 Å, 1 Mg at 2.82 to 2.90 Å and 4 Ba at 3.27 to 3.82 Å [more Zn from 3.51 Å]", "Zn4": "4 Zn at 2.58 to 2.72 Å, 1 Mg at 2.87 Å and 6 Ba at 3.58 to 4.02 Å [1 more Zn at 4.01 Å]", "Zn5": "4 Zn at 2.48 to 2.72 Å, 1 Mg at 2.83 Å and 3 Ba (1 at 3.34, 1 at 3.48 and 1 at 3.77 Å) [1 more Zn at 3.51 Å]"}, "lowest_mixture_of_other_formulas": [{"formula": "BaZn5", "space_group": "Cmcm", "share_of_atoms": 0.589, "formation_energy_eV_per_atom": -0.26, "structure_is_from": "the Materials Project"}, {"formula": "Ba2Zn3", "space_group": "Immm", "share_of_atoms": 0.223, "formation_energy_eV_per_atom": -0.215, "structure_is_from": "Alexandria"}, {"formula": "BaMg2", "space_group": "P6_3/mmc", "share_of_atoms": 0.188, "formation_energy_eV_per_atom": -0.097, "structure_is_from": "the Materials Project"}], "energy_above_that_mixture_meV_per_atom": 54}, "notes_on_the_results": {"notes": ["No lower state came from starting with parallel spins."]}, "run_times": {"relaxation_and_ground_state": ["The learned potential PET-MAD, first guess at the structure, which DFT may not use (8 atoms): 12 s on 4 vCPUs (AMD EPYC).", "r²SCAN single point, 2 runs (8 atoms): 21 s (175 k-points, light settings) and 32 s (4×4×4 k-mesh, spin-polarised) on 4 vCPUs (AMD EPYC).", "r²SCAN single point, 3 runs (8 atoms): from 17 s (175 k-points, spin-polarised, light settings) to 23 s (504 k-points) on 16 vCPUs (AMD EPYC), summing to 60 s.", "r²SCAN relaxation (8 atoms, 240 k-points, 6 steps): 29 s on 16 vCPUs (AMD EPYC).", "r²SCAN single point with band energies (8 atoms, 252 k-points, bands at 544 k-points): 26 s on 16 vCPUs (AMD EPYC).", "Together these used 35 vCPU-minutes."]}}